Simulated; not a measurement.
{"formula": "Cu6TaNbSe8", "space_group": "F-43m", "property": "point defect", "of": {"defect": "F on Se's site", "site": ["Se", "16e", 0.1245, 0.1245, 0.1245]}, "method": {"name": "r²SCAN supercell at one k-point, searched from several starting structures in PBEsol, corrected for its size, and set against HSE06's band edges", "program": "VASP 6.6.1, with our DFT code for the band edges and the permittivity, and pydefect 0.10.1 for the correction"}, "notes": ["F₂ is taken as no richer than at 1000 K and 1 bar, and all else is at 0 K.", "Only the nearest neighbours are listed, so longer bonds may be left out.", "The remaining notes are on the crystal's structure and ground state.", "r²SCAN puts Cu's and Ag's filled d levels too high, so such a compound's gap is typically 0.6 to 1.1 eV too narrow, and can close."], "caution": "Some of these results are doubtful; see the notes after them.", "structure": {"cell": {"a": 11.33}, "sites": [["Cu", "24f", 0.2503, 0, 0], ["Ta", "4a", 0, 0, 0], ["Nb", "4b", 0.5, 0.5, 0.5], ["Se", "16e", 0.1245, 0.1245, 0.1245], ["Se", "16e", 0.6247, 0.6247, 0.6247]], "relaxed_in": "r²SCAN", "starting_structure": "a calculated one from the Materials Project"}, "values": {"host_band_gap_eV": 2.3, "stable_charges": null, "transition_levels": [{"charges": "+1/0", "above_valence_band_eV": null, "below_conduction_band_eV": null}, {"charges": "0/-1", "above_valence_band_eV": null, "below_conduction_band_eV": null}], "formation_energy_with_fermi_level_at_valence_band_top_eV": {"+1": 1.0, "0": null, "-1": 4.82}, "formation_energy_with_fermi_level_in_mid_gap_eV": null, "growth_for_these_energies": {"favours_the_defect": "most", "chemical_potentials_from_elements_at_0_K_eV": {"F": -3.92, "Se": -0.9}, "in_equilibrium_with": ["elemental Cu", "solid Cu₃NbSe₄ from the Materials Project", "solid TaF₅ from the Materials Project", "solid Nb₅Se₈ (structure by analogy)"]}, "unpaired_electrons": {"+1": 0, "0": 1, "-1": 0}}, "ground_state": {"method": "r²SCAN", "program": "our DFT code", "energy_above_hull_meV_per_atom": 0, "magnetic_order": "none"}, "notes_on_the_results": {"notes": ["Charges from +1 to −1 were calculated, in a supercell of 64 atoms whose images lie 11.3 Å apart. There, at one mean-value k-point, away from Γ, VASP relaxed 13 defect structures with PBEsol, and then, with r²SCAN, the best at each charge that the defect held. A relaxation stops, often at its first step in the second functional, once it is predicted to gain under 4 meV more in the first or 8 meV in the second, and that gain is counted. One that runs out of steps may have up to 50 meV left. The size correction (after Kumagai and Oba) uses a static permittivity of 7.0. Of two sites it is on the one that is lowest at a charge of +1, by 0.14 eV in PBEsol. Its other charges were started only there, and on another site its levels may differ.", "Aligned by the mean electrostatic potential, HSE06's valence-band top lies 0.51 eV below r²SCAN's, and its conduction-band bottom 0.16 eV above r²SCAN's, whose gap is 1.63 eV with the supercell's settings. These values leave out spin–orbit coupling, which narrows the ground state's gap by 0.02 eV. Unless it is said below, a deep level stays put while those edges move, so its depth changes by that edge's shift.", "The charges' crossing (+1/−1) lies 1.91 eV above the valence-band top.", "At a charge of +1, it has 1 Ta at 1.90 Å, where Se had 1 Ta at 2.44 Å and 3 Cu at 2.45 Å (of which 3 Cu are now 2.81 to 2.84 Å away), and lies 0.5 Å off the site. At a charge of −1, it has 1 Ta at 2.03 Å and 2 Cu at 2.31 to 2.36 Å, where Se had 1 Ta at 2.44 Å and 3 Cu at 2.45 Å (of which 1 Cu is now 3.11 Å away), and lies 1.1 Å off the site. At a charge of 0 the defect has the localised electron. 40% of its orbital is on one Ta, with 14% on one Cu, 8% on one Nb and 8% on one Se, up to 5.5 Å away. The Ta's bond to F, of 1.90 Å, lengthens by 0.05 Å, and its 3 bonds to Se, of 2.45 Å, lengthen by 0.03 Å. The Ta moves 0.20 Å relative to those neighbours.", "The following capture's numbers are only for information, and aren't settled, since the energy of one of its two charges isn't. At a charge of 0 the defect can capture a hole from the valence-band top, which frees 1.53 eV. The atoms then move, by 4.4 amu^½ Å in mass-weighted distance, and give 0.42 eV to phonons, so the emission peaks at 1.10 eV. By the forces that set off that motion, the phonons' mean energy is 20 meV, and so the Huang–Rhys factor is 22. That makes the band 0.21 eV wide at half its height in the cold, and 0.36 eV at 300 K. The two states' parabolas cross 0.72 eV up, which is the classical barrier to capture without light. Any error in HSE06's gap passes into these energies.", "At a charge of 0 the electron is loosely trapped. In our tests such ones came out up to 1.1 eV deeper than in HSE06, so that charge's energy and levels aren't settled. That charge may be the lowest in mid-gap, so the energy there isn't settled.", "These numbers aren't settled, and are only for information. The charges that came out stable are +1, 0 and −1. With the Fermi level at the valence-band top, the formation energy came out at 2.53 eV at a charge of 0. A localised carrier's energy is from an orbital of the distorted cell without it, and moves with its band edge from r²SCAN to HSE06. Counted from the valence-band top, the runs put the level (+1/0) at 1.53 eV and the level (0/−1) at 2.29 eV. In mid-gap the formation energy came out at 2.15 eV."], "on_the_method": {"known_error": "Twenty donors' levels were 0.15 eV from measured ones on average, but the seven deeper than 0.1 eV were 0.4 off and the worst 1.4; formation energies were 0.5 eV off for Schottky and Frenkel pairs, nearly all in halides, and a like calculation of neutral oxygen vacancies was 0.8 eV off."}}, "run_times": {"this_property": ["Our DFT code, r²SCAN single point (16 atoms, 3×3×3 k-mesh): 14 s on 4 vCPUs (AMD EPYC).", "Our DFT code, HSE06 single point with band energies (16 atoms, 3×3×3 k-mesh, bands at 1 k-point): 56 s on 16 vCPUs (AMD EPYC).", "Our DFT code, r²SCAN single point with band energies (16 atoms, 4×4×4 k-mesh, bands at 4 k-points): 25 s on 4 vCPUs (AMD EPYC).", "Our DFT code, r²SCAN DFPT Γ-point phonons, permittivity and Born charges with their ground state (16 atoms, 4×4×4 k-mesh, further k-points of its own for the field's response): 63 s on 16 vCPUs (AMD EPYC).", "pydefect, finite-size charge corrections, 16 runs: 2 to 4 s each on 4 vCPUs, summing to 44 s.", "Its runs, timed or not, include those on the perfect crystal, and any on an element, but not those behind its hull of competing phases."]}}